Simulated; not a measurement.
{"material": "amorphous Be₀.₉Er₀.₁O₁.₀₅ on Ge", "family": "amorphous insulators on silicon, germanium and other cubic channels", "design": {"channel": "Ge", "host": "Be", "guest": "Er", "share": 0.1, "nitrogen": 0}, "what": "one cell of amorphous Be₀.₉Er₀.₁O₁.₀₅", "formula": "Be59Er6O68", "method": "Quenched from the melt with the learned potential PET-MAD, which also gave the vibrations, and relaxed with its cell in r²SCAN (our DFT code). The gap with vibrations is from one snapshot, so its difference from the gap at rest is noisy. A gap is at Γ. It passes over one filled level for every 20 anions, and up to as many empty ones that are spread over fewer than ten atoms. The optical permittivity is from r²SCAN in VASP.", "check_against_measurements": {"summary": "This method failed its check, against internal photoemission from one group on 12 channels and photoemission from seven groups on silicon. Between channels, a change in the insulator's conduction edge over the channel's valence edge was 0.68 eV off (root mean square), where 0.5 was allowed and predicting no change gives 0.70. A change of insulator was 0.69 eV off for electrons, against 0.64, and 0.87 for holes, against 0.92. Without silica, both were about twice as far off as predicting no change. Against internal photoemission, the conduction edges of insulators other than silica lay 0.5 eV too low on silicon, on average, and 0.5 eV too high on germanium. Barriers for holes were 0.7 eV too high on average, and Al₂O₃'s and HfO₂'s on silicon 0.9 to 2.3 eV too high. Nine of the alloy channels weren't compared, SiGe among them. The channel's gap, which the barrier for electrons subtracts, is unchecked, as are the density, the permittivity and the bonds.", "properties": {}}, "known_limit": "Where our DFT code holds a lanthanide's 4f shell in the core, it uses pslibrary's PAW files with an added f projector. That projector was set by agreement with VASP, so a repeat in VASP isn't wholly independent.", "caveats": ["The learned potential treated Er as Y. DFT has Er with its 4f shell in the core, so the edges leave out any 4f levels.", "By our own rule, a cell is partly crystallised if its cations' strongest Bragg peak is over half a perfect crystal's. Glassy ones have 0.15 to 0.4 of it, and some lie between.", "The hybrid's gaps of these glasses can miss those of real films by about 2 eV either way. Silica's is 9.9 eV against a measured 8.9 (Afanas'ev and Stesmans, 2000)."], "quench_ps": 15.3, "partly_crystallised": false, "density_g_cm3": 3.539, "optical_permittivity_zz": 2.807, "gap_ev": {"r2scan": 5.23, "hse06": 6.35, "dielectric_dependent_pbe0": 8.133, "dielectric_dependent_pbe0_with_vibrations": 7.874}, "cations": {"Be": {"anions_around": 3.661, "median_bond_angstrom": 1.614}, "Er": {"anions_around": 7.667, "median_bond_angstrom": 2.318}}, "largest_force_left_ev_angstrom": 0.028, "structure_from_learned_potential": {"lattice_angstrom": [[10.77, 0.0, 0.0], [0.0, 10.77, 0.0], [0.0, 0.0, 10.77]], "sites_fractional": [["Er", 0.6877, 0.1269, 0.4438], ["Be", 0.3278, 0.346, 0.9331], ["Be", 0.1238, 0.5394, 0.3271], ["Be", 0.736, 0.42, 0.4355], ["O", 0.0353, 0.3157, 0.0958], ["O", 0.2858, 0.0484, 0.3032], ["O", 0.0343, 0.7605, 0.1542], ["O", 0.2036, 0.9551, 0.5936], ["Be", 0.6647, 0.7243, 0.49], ["O", 0.4425, 0.8713, 0.2717], ["Be", 0.6758, 0.8111, 0.0681], ["O", 0.2748, 0.31, 0.0571], ["O", 0.2685, 0.4821, 0.2682], ["Be", 0.7744, 0.8421, 0.312], ["O", 0.1474, 0.138, 0.4771], ["O", 0.8167, 0.1497, 0.6064], ["Er", 0.8105, 0.9237, 0.6348], ["Be", 0.8532, 0.6225, 0.9063], ["Be", 0.8889, 0.4271, 0.9112], ["O", 0.7425, 0.3971, 0.5907], ["O", 0.2927, 0.7237, 0.1732], ["O", 0.343, 0.2908, 0.4448], ["Be", 0.4171, 0.0056, 0.3227], ["O", 0.7948, 0.825, 0.1592], ["O", 0.6263, 0.0401, 0.6296], ["Be", 0.3563, 0.1076, 0.8073], ["O", 0.9458, 0.5713, 0.5951], ["O", 0.1669, 0.791, 0.9367], ["Be", 0.0382, 0.4809, 0.0878], ["Be", 0.1623, 0.011, 0.2447], ["Be", 0.7131, 0.2559, 0.9217], ["Be", 0.2145, 0.1093, 0.6074], ["O", 0.3398, 0.476, 0.8605], ["Be", 0.438, 0.1769, 0.5125], ["Be", 0.1758, 0.7175, 0.5035], ["O", 0.6596, 0.763, 0.3531], ["Be", 0.9284, 0.843, 0.104], ["Be", 0.3283, 0.3902, 0.1626], ["Er", 0.8442, 0.6146, 0.213], ["Be", 0.719, 0.1307, 0.7132], ["O", 0.1329, 0.6761, 0.3752], ["O", 0.5307, 0.2825, 0.5661], ["Be", 0.5269, 0.777, 0.6988], ["Be", 0.9881, 0.6772, 0.6801], ["Be", 0.0501, 0.7745, 0.3017], ["O", 0.9592, 0.9246, 0.9903], ["O", 0.659, 0.8354, 0.7662], ["Be", 0.6256, 0.3392, 0.6627], ["O", 0.4954, 0.0531, 0.8411], ["Be", 0.1091, 0.9972, 0.4723], ["O", 0.1142, 0.4323, 0.4348], ["O", 0.5765, 0.4988, 0.9517], ["O", 0.0783, 0.929, 0.3325], ["Be", 0.577, 0.4571, 0.2456], ["O", 0.1179, 0.0852, 0.1313], ["Be", 0.1595, 0.7083, 0.0829], ["Be", 0.5256, 0.5532, 0.6206], ["Be", 0.0402, 0.0425, 0.0263], ["Be", 0.5552, 0.3834, 0.0455], ["Be", 0.4816, 0.3795, 0.4609], ["O", 0.5894, 0.2544, 0.9955], ["Be", 0.662, 0.4863, 0.8311], ["O", 0.5468, 0.6866, 0.5689], ["O", 0.4402, 0.6502, 0.3316], ["O", 0.4683, 0.4157, 0.1573], ["O", 0.03, 0.3834, 0.8636], ["Er", 0.9907, 0.3182, 0.3019], ["O", 0.8087, 0.5406, 0.3982], ["Er", 0.3327, 0.3495, 0.6674], ["O", 0.5026, 0.6799, 0.8147], ["Be", 0.9826, 0.2721, 0.9628], ["Be", 0.9373, 0.9091, 0.4037], ["O", 0.3682, 0.1225, 0.6389], ["O", 0.1092, 0.7389, 0.632], ["Be", 0.0308, 0.8264, 0.8793], ["O", 0.6532, 0.2453, 0.7813], ["Be", 0.6814, 0.9461, 0.8596], ["O", 0.6739, 0.5208, 0.1636], ["Er", 0.1538, 0.5721, 0.8523], ["O", 0.159, 0.453, 0.6755], ["O", 0.9624, 0.6948, 0.8253], ["O", 0.7858, 0.0362, 0.821], ["O", 0.3875, 0.2496, 0.8441], ["O", 0.9105, 0.7628, 0.3631], ["O", 0.8026, 0.5033, 0.8076], ["O", 0.9103, 0.5354, 0.0141], ["Be", 0.4252, 0.6459, 0.479], ["O", 0.8011, 0.9684, 0.3848], ["Be", 0.5279, 0.2034, 0.8709], ["O", 0.9874, 0.9367, 0.5362], ["Be", 0.3397, 0.6009, 0.238], ["Be", 0.3462, 0.7748, 0.3292], ["Be", 0.543, 0.7503, 0.2725], ["O", 0.1876, 0.2656, 0.2754], ["O", 0.3826, 0.8968, 0.0118], ["O", 0.4934, 0.0872, 0.4095], ["Be", 0.855, 0.4651, 0.6605], ["O", 0.5523, 0.7311, 0.1213], ["O", 0.9609, 0.3517, 0.6277], ["O", 0.5613, 0.4665, 0.7278], ["O", 0.5954, 0.4076, 0.3759], ["O", 0.2436, 0.0291, 0.8597], ["Be", 0.0794, 0.889, 0.6449], ["Be", 0.1634, 0.2395, 0.1276], ["Be", 0.9257, 0.0148, 0.8619], ["O", 0.4344, 0.8828, 0.6677], ["Be", 0.068, 0.3322, 0.7284], ["O", 0.7211, 0.6901, 0.964], ["Be", 0.4115, 0.8085, 0.123], ["Be", 0.3221, 0.8728, 0.5868], ["Be", 0.495, 0.961, 0.9568], ["O", 0.3165, 0.763, 0.4861], ["O", 0.1559, 0.2058, 0.7175], ["O", 0.6283, 0.9225, 0.9889], ["Be", 0.4934, 0.0144, 0.6825], ["Be", 0.6279, 0.7346, 0.8613], ["Be", 0.1346, 0.1141, 0.8254], ["O", 0.8379, 0.2985, 0.9577], ["Be", 0.6219, 0.6039, 0.0562], ["O", 0.0172, 0.1299, 0.912], ["Be", 0.4698, 0.5426, 0.8524], ["Be", 0.8524, 0.2811, 0.5617], ["Be", 0.0541, 0.4577, 0.5688], ["O", 0.4193, 0.5046, 0.5369], ["Be", 0.2385, 0.3727, 0.3703], ["Be", 0.2629, 0.9031, 0.9326], ["O", 0.0141, 0.5054, 0.2343], ["O", 0.7843, 0.7381, 0.563], ["Be", 0.2436, 0.171, 0.3724], ["Be", 0.8668, 0.6464, 0.4809], ["O", 0.1516, 0.5651, 0.0449], ["O", 0.821, 0.2854, 0.4063], ["O", 0.0043, 0.9257, 0.7686]]}, "structure_after_r2scan": {"lattice_angstrom": [[10.658, 0.096, 0.137], [0.096, 10.722, -0.229], [0.137, -0.229, 10.777]], "sites_fractional": [["Er", 0.6887, 0.1235, 0.4437], ["Be", 0.3246, 0.3477, 0.9352], ["Be", 0.1386, 0.5524, 0.3179], ["Be", 0.7392, 0.4119, 0.4339], ["O", 0.0303, 0.3227, 0.0975], ["O", 0.2841, 0.0578, 0.2928], ["O", 0.0492, 0.7673, 0.1482], ["O", 0.2003, 0.951, 0.5986], ["Be", 0.6654, 0.7224, 0.4926], ["O", 0.4192, 0.8564, 0.2788], ["Be", 0.6826, 0.8115, 0.0724], ["O", 0.2755, 0.3038, 0.0609], ["O", 0.2671, 0.4791, 0.2667], ["Be", 0.773, 0.838, 0.3137], ["O", 0.1505, 0.1374, 0.4833], ["O", 0.8129, 0.1485, 0.6071], ["Er", 0.8044, 0.9262, 0.6388], ["Be", 0.852, 0.6251, 0.907], ["Be", 0.8905, 0.4293, 0.908], ["O", 0.7435, 0.3966, 0.5878], ["O", 0.3077, 0.6953, 0.1531], ["O", 0.3428, 0.2933, 0.4355], ["Be", 0.4083, 0.9982, 0.3196], ["O", 0.8015, 0.8198, 0.163], ["O", 0.6224, 0.0411, 0.6254], ["Be", 0.3672, 0.0994, 0.8544], ["O", 0.9416, 0.5643, 0.5972], ["O", 0.1707, 0.785, 0.923], ["Be", 0.0415, 0.4834, 0.0835], ["Be", 0.1577, 0.0181, 0.2423], ["Be", 0.7138, 0.2602, 0.9205], ["Be", 0.2213, 0.1044, 0.606], ["O", 0.3382, 0.4727, 0.8579], ["Be", 0.4364, 0.1794, 0.4895], ["Be", 0.1772, 0.7136, 0.5074], ["O", 0.6599, 0.7546, 0.3539], ["Be", 0.9361, 0.8436, 0.1042], ["Be", 0.3263, 0.3873, 0.1622], ["Er", 0.8449, 0.6156, 0.2098], ["Be", 0.7125, 0.1347, 0.7137], ["O", 0.1705, 0.701, 0.3588], ["O", 0.535, 0.2802, 0.5559], ["Be", 0.5249, 0.7839, 0.7036], ["Be", 0.9743, 0.6784, 0.6795], ["Be", 0.0596, 0.7821, 0.2945], ["O", 0.957, 0.9258, 0.9915], ["O", 0.6547, 0.8433, 0.7709], ["Be", 0.6247, 0.3402, 0.6582], ["O", 0.5064, 0.0584, 0.8795], ["Be", 0.1037, 0.0019, 0.4735], ["O", 0.1137, 0.4561, 0.4334], ["O", 0.5736, 0.5095, 0.9491], ["O", 0.0757, 0.9362, 0.3317], ["Be", 0.579, 0.4671, 0.2495], ["O", 0.1129, 0.0883, 0.1303], ["Be", 0.1696, 0.6978, 0.0753], ["Be", 0.5254, 0.5546, 0.6233], ["Be", 0.0373, 0.0442, 0.0251], ["Be", 0.5721, 0.4085, 0.0539], ["Be", 0.4842, 0.3818, 0.4596], ["O", 0.5925, 0.2721, 0.0036], ["Be", 0.6607, 0.4858, 0.8286], ["O", 0.5503, 0.6848, 0.5722], ["O", 0.4359, 0.6418, 0.335], ["O", 0.4604, 0.446, 0.1582], ["O", 0.0329, 0.3836, 0.861], ["Er", 0.9811, 0.3496, 0.3063], ["O", 0.825, 0.5235, 0.3886], ["Er", 0.3404, 0.3396, 0.6698], ["O", 0.4994, 0.6866, 0.8175], ["Be", 0.9828, 0.2741, 0.9625], ["Be", 0.9368, 0.9069, 0.4063], ["O", 0.3732, 0.1228, 0.6117], ["O", 0.0866, 0.7411, 0.6201], ["Be", 0.029, 0.8255, 0.8754], ["O", 0.6466, 0.2523, 0.7827], ["Be", 0.6604, 0.9644, 0.8669], ["O", 0.6755, 0.5106, 0.1516], ["Er", 0.1501, 0.5695, 0.8426], ["O", 0.1646, 0.4439, 0.6706], ["O", 0.9601, 0.693, 0.8265], ["O", 0.7755, 0.0462, 0.8256], ["O", 0.3873, 0.2443, 0.8472], ["O", 0.9226, 0.7551, 0.3617], ["O", 0.8032, 0.5017, 0.8069], ["O", 0.9081, 0.5406, 0.0149], ["Be", 0.4201, 0.6401, 0.4862], ["O", 0.7987, 0.9616, 0.388], ["Be", 0.5295, 0.2117, 0.8841], ["O", 0.9815, 0.9448, 0.5374], ["Be", 0.372, 0.57, 0.2196], ["Be", 0.3157, 0.7438, 0.3006], ["Be", 0.5338, 0.748, 0.2828], ["O", 0.1688, 0.2691, 0.2836], ["O", 0.3814, 0.8917, 0.0212], ["O", 0.4996, 0.0805, 0.3938], ["Be", 0.8553, 0.46, 0.661], ["O", 0.558, 0.7306, 0.1282], ["O", 0.9658, 0.3447, 0.6231], ["O", 0.5595, 0.4679, 0.7271], ["O", 0.5996, 0.4099, 0.3719], ["O", 0.2472, 0.0255, 0.8719], ["Be", 0.0696, 0.8903, 0.641], ["Be", 0.1545, 0.2401, 0.1331], ["Be", 0.9172, 0.0175, 0.864], ["O", 0.4329, 0.8921, 0.6723], ["Be", 0.0726, 0.3259, 0.7246], ["O", 0.7208, 0.6945, 0.9621], ["Be", 0.4135, 0.7971, 0.1226], ["Be", 0.3144, 0.859, 0.6067], ["Be", 0.4972, 0.9637, 0.9862], ["O", 0.3132, 0.731, 0.5379], ["O", 0.1634, 0.2006, 0.7221], ["O", 0.6329, 0.9242, 0.004], ["Be", 0.4801, 0.0203, 0.6397], ["Be", 0.6256, 0.7429, 0.8634], ["Be", 0.1395, 0.1115, 0.8276], ["O", 0.8385, 0.3033, 0.9513], ["Be", 0.625, 0.61, 0.0522], ["O", 0.0163, 0.1292, 0.9124], ["Be", 0.4658, 0.5476, 0.852], ["Be", 0.8562, 0.2736, 0.5588], ["Be", 0.0571, 0.4568, 0.5703], ["O", 0.4226, 0.499, 0.5411], ["Be", 0.234, 0.3774, 0.3707], ["Be", 0.2659, 0.895, 0.9349], ["O", 0.0238, 0.5267, 0.2293], ["O", 0.7884, 0.7372, 0.5598], ["Be", 0.2359, 0.1756, 0.3728], ["Be", 0.8728, 0.6368, 0.4795], ["O", 0.1533, 0.558, 0.0312], ["O", 0.8234, 0.2748, 0.4051], ["O", 0.9928, 0.923, 0.7681]]}, "run_times": ["r²SCAN and HSE06 on the channel's crystal in our DFT code (8 atoms): 44 s on 16 vCPUs (Intel Xeon).", "melt, quench and vibrations of the glass with PET-MAD, 6 runs (133 atoms): 4,150 to 4,262 s each on 4 vCPUs (AMD EPYC).", "r²SCAN relaxation of the glass in our DFT code, 6 runs (133 atoms): 213 to 544 s each on 16 vCPUs (AMD EPYC, Intel Xeon).", "levels of the glass in our DFT code, once with HSE06 and twice with dielectric-dependent PBE0, 6 runs (133 atoms): 151 to 273 s each on 16 vCPUs (AMD EPYC, Intel Xeon).", "melt and quench of the insulator on the channel with PET-MAD, 10 runs (278 atoms): 735 to 3,117 s each on 16 vCPUs (AMD EPYC, Intel Xeon).", "r²SCAN relaxation of the stack in our DFT code, 10 runs (278 atoms): 236 to 1,411 s each on 16 vCPUs (AMD EPYC, Intel Xeon)."]}